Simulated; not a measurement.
{"material": "amorphous SiO₂/largely crystalline HfO₂ with an oxide layer of 50% U and 50% Zr", "family": "dipole layers between amorphous silica and largely crystalline hafnia", "design": {"dopant": "U", "codopant": "Zr", "share": 50}, "added_cations_1e14_per_cm2": {"U": 3.63, "Zr": 3.63}, "method": "Learned potentials made this structure. NEP89 quenched the two films, and PET-MAD relaxed them, and then, with every mass set to 25 u, melted the middle of the stack at 5000 K, held it at 3200 K for 4.5 ps, cooled it to 1400 K in 9 ps and then to 100 K, and relaxed it. r²SCAN at 500 eV (PAW, Γ point, dipole correction) then relaxed it for up to 12 steps, towards 0.12 eV/Å. Atoms tagged 0 stayed where the potentials put them, and those tagged 2 moved as one body. The undoped stacks' and crystalline oxides' values were calculated beforehand in the DFT code, with the same PAW files. A threshold shift is the vacuum step of a blank, which is the same stack with a layer of HfO₂, less this stack's.", "check_against_measurements": "This method missed its check: for six elements, differences between mean shifts were 0.32 V off, where 0.25 was allowed and predicting no change gives 0.44. That supports a large change's direction, and not its size. The other quantities are unchecked. No measured shift was compared for U. No measured shift was compared for Zr.", "limits": "There is no silicon channel, gate metal or fixed charge, and the layer was put at the interface by hand. The potentials have no explicit long-range electrostatics. PET-MAD's energies favour large dipoles more than r²SCAN's do, so it probably exaggerates differences between layers. The slab's free faces can set its gap. The melt's height is fixed by an assumed volume for each oxide, which the added thickness mostly repeats.", "note": "This is one small glass. Its step scatters from glass to glass by 0.6 to 1.2 V, depending on the layer, so only the mean of many is a prediction. A state's shares are as the DFT code divides it among the atoms, and another division would give other shares.", "zero_of_the_shifts": "The blank only adds HfO₂ to HfO₂, which should shift nothing, yet its vacuum step lies 0.26 ± 0.05 V from that of the stack with no layer, for an unknown cause. So the zero of these shifts is unsure by about that much, and those from the blank were mostly more negative than the measured ones. This layer's mean shift is negative from the blank and positive from the stack with no layer, so the calculation doesn't show which way it moves a threshold.", "threshold_shift_of_all_cells_V": {"mean": -0.184, "standard_error": 0.067, "cells": 123, "mean_from_the_stack_with_no_layer": 0.084}, "r2SCAN": {"vacuum_step_hafnia_less_silica_eV": -0.876, "slab_gap_eV": 1.283, "highest_filled_state_shares": {"Si": 0.0, "O": 0.95, "Hf": 0.05, "Zr": 0.0, "U": 0.0}, "lowest_empty_state_shares": {"Si": 0.0, "O": 0.1, "Hf": 0.0, "Zr": 0.0, "U": 0.9}, "threshold_shift_V": -0.652, "largest_force_left_eV_per_angstrom": 0.093, "dopants": {"U": {"effective_coordination_number": 4.79, "oxygen_bond_angstrom": 2.034, "share_of_its_oxygens_on_Si": 0.19, "share_of_its_oxygens_on_Hf": 0.71}, "Zr": {"effective_coordination_number": 4.48, "oxygen_bond_angstrom": 2.043, "share_of_its_oxygens_on_Si": 0.5, "share_of_its_oxygens_on_Hf": 0.56}}, "Si_O_Si_bridges": 41, "oxygens_on_one_Si": 14, "O_O_bonds": 0}, "structure_from_the_learned_potentials": {"cell_angstrom": [10.5, 10.5, 30.0], "elements": "Si O O O O O O O O O Si O Si O O Si Si Si O O O O Si O O O O O Si O O Si O O O Si Si O O O O O O O O Si O Si O O Si Si Si O Si Si Si Si O O Si O O Si O O O Si O O Si O O O Hf Hf Hf O O Hf Hf O O O O Hf O O O Hf O O Hf O O O Hf O O Hf Hf Hf O Hf O O O O Hf O Hf O O O Hf Hf O O O O Hf O Hf O Hf O O O O Hf O O O O O O O Hf O O O O Hf Hf Zr O O U O O O O U O O O O O O O Zr O O O O Zr Zr U O O U O", "tags": "1011111110001011000010010010010011111100010010001011111110001100110001112112111111112222111212121212212112212222211121222121221212221121112112221111111111111111111111111111", "positions_angstrom": [[6.867, 4.262, 11.368], [1.604, 3.578, 8.685], [9.106, 1.738, 9.384], [2.132, 2.91, 11.008], [1.28, 1.152, 18.488], [8.215, 9.872, 10.059], [10.354, 2.298, 16.257], [6.171, 4.492, 9.934], [5.676, 9.427, 10.583], [5.848, 6.997, 9.048], [1.526, 3.075, 7.152], [8.261, 9.441, 5.421], [10.014, 1.678, 13.423], [1.726, 1.472, 7.087], [9.918, 6.728, 11.828], [0.896, 6.949, 11.198], [8.939, 3.014, 6.067], [4.393, 4.19, 7.094], [9.164, 0.213, 7.544], [5.529, 4.785, 6.036], [3.955, 0.934, 10.48], [5.599, 0.946, 6.25], [9.341, 0.075, 5.926], [0.563, 2.907, 13.775], [7.541, 5.536, 7.605], [2.897, 3.779, 6.488], [7.862, 2.991, 11.317], [0.413, 10.182, 5.664], [8.28, 0.438, 8.864], [1.832, 7.413, 12.436], [4.138, 5.215, 8.327], [7.196, 8.347, 6.053], [1.526, 5.578, 10.552], [7.595, 8.186, 11.851], [1.457, 0.322, 10.284], [9.304, 2.534, 10.726], [1.668, 9.358, 9.542], [5.928, 3.768, 12.611], [1.435, 9.415, 7.904], [3.192, 10.084, 6.016], [8.231, 4.339, 5.364], [5.97, 1.48, 15.089], [5.116, 2.912, 7.79], [6.744, 0.899, 8.579], [8.437, 6.792, 9.744], [7.1, 5.345, 6.046], [7.702, 2.66, 7.091], [7.386, 6.855, 8.549], [3.171, 8.929, 9.998], [7.171, 6.848, 5.365], [1.272, 4.016, 10.186], [5.037, 5.677, 9.647], [2.495, 1.311, 11.134], [4.228, 5.597, 17.018], [4.388, 9.993, 9.839], [8.392, 6.878, 11.359], [7.126, 9.613, 11.261], [1.708, 10.411, 6.648], [7.702, 8.119, 7.583], [9.097, 1.572, 5.275], [7.045, 5.252, 15.646], [5.933, 6.067, 14.704], [4.488, 10.1, 8.245], [6.295, 1.896, 7.388], [0.756, 8.146, 10.107], [2.605, 1.142, 12.736], [5.653, 8.899, 6.071], [4.717, 10.113, 6.636], [10.487, 3.394, 6.578], [4.461, 5.873, 11.167], [1.843, 7.063, 14.023], [8.694, 8.417, 14.192], [4.65, 5.887, 24.724], [7.604, 8.086, 18.998], [2.759, 4.554, 17.805], [6.089, 9.39, 23.198], [7.604, 0.815, 20.576], [9.343, 0.359, 19.567], [9.96, 1.568, 11.821], [1.441, 8.182, 17.162], [5.85, 7.766, 20.174], [8.162, 2.449, 17.478], [0.467, 10.078, 16.63], [1.066, 9.376, 21.13], [2.209, 5.889, 24.673], [0.839, 2.39, 23.192], [9.901, 9.389, 24.724], [4.974, 0.64, 22.906], [2.755, 1.134, 15.778], [6.124, 2.235, 17.051], [1.87, 3.914, 15.981], [10.223, 7.64, 22.91], [4.725, 7.373, 16.294], [4.976, 7.638, 22.911], [2.146, 9.268, 18.755], [10.225, 4.14, 22.908], [1.724, 0.598, 20.415], [2.209, 2.39, 24.666], [5.141, 0.262, 17.155], [8.755, 4.138, 24.301], [6.092, 2.389, 23.203], [7.275, 4.185, 20.451], [9.901, 5.889, 24.724], [8.838, 6.666, 18.219], [3.578, 0.924, 19.806], [4.975, 4.138, 22.91], [2.25, 0.637, 22.711], [6.342, 9.522, 21.011], [0.84, 5.89, 23.198], [2.209, 9.393, 24.671], [3.503, 4.137, 24.299], [7.46, 2.392, 24.68], [7.503, 4.135, 22.717], [7.539, 5.618, 11.913], [4.537, 2.721, 19.72], [0.028, 4.023, 20.359], [7.502, 0.645, 22.717], [8.379, 10.358, 16.811], [7.502, 7.639, 22.716], [4.65, 9.388, 24.722], [3.503, 0.638, 24.296], [0.919, 5.724, 21.067], [6.089, 5.888, 23.2], [2.019, 6.5, 18.092], [3.504, 7.638, 24.3], [7.459, 9.393, 24.671], [8.858, 5.242, 19.724], [2.253, 4.141, 22.712], [0.821, 3.802, 18.663], [8.754, 7.639, 24.3], [9.903, 2.388, 24.721], [10.223, 0.639, 22.906], [6.247, 5.918, 20.942], [0.908, 5.749, 14.24], [4.65, 2.387, 24.725], [5.19, 8.108, 18.313], [6.309, 8.526, 15.972], [6.68, 9.489, 17.603], [7.46, 5.89, 24.673], [8.752, 2.734, 20.447], [0.92, 2.312, 21.066], [2.252, 7.639, 22.716], [0.84, 9.389, 23.196], [8.755, 0.639, 24.301], [4.602, 5.449, 13.225], [10.483, 0.287, 14.008], [3.598, 3.938, 13.772], [1.809, 7.494, 20.208], [7.016, 0.292, 12.348], [9.848, 7.82, 16.897], [3.44, 6.832, 14.37], [8.471, 4.958, 14.861], [9.792, 1.459, 17.912], [6.184, 3.632, 18.881], [3.699, 7.517, 20.462], [7.348, 6.089, 17.003], [9.988, 5.279, 17.035], [6.166, 2.388, 21.094], [0.074, 7.561, 19.401], [6.666, 0.843, 18.877], [6.751, 1.937, 13.455], [6.352, 3.838, 15.916], [8.611, 2.187, 14.033], [10.184, 3.849, 10.492], [3.265, 8.781, 16.499], [3.226, 0.32, 17.489], [2.504, 2.368, 14.33], [9.68, 9.337, 15.353], [3.366, 4.232, 19.703], [4.098, 2.581, 17.72], [10.403, 4.348, 15.421], [1.19, 8.155, 15.014]]}, "structure_after_r2SCAN": {"cell_angstrom": [10.5, 10.5, 30.0], "elements": "Si O O O O O O O O O Si O Si O O Si Si Si O O O O Si O O O O O Si O O Si O O O Si Si O O O O O O O O Si O Si O O Si Si Si O Si Si Si Si O O Si O O Si O O O Si O O Si O O O Hf Hf Hf O O Hf Hf O O O O Hf O O O Hf O O Hf O O O Hf O O Hf Hf Hf O Hf O O O O Hf O Hf O O O Hf Hf O O O O Hf O Hf O Hf O O O O Hf O O O O O O O Hf O O O O Hf Hf Zr O O U O O O O U O O O O O O O Zr O O O O Zr Zr U O O U O", "tags": "1011111110001011000010010010010011111100010010001011111110001100110001112112111111112222111212121212212112212222211121222121221212221121112112221111111111111111111111111111", "positions_angstrom": [[6.891, 4.23, 11.34], [1.604, 3.578, 8.685], [9.092, 1.759, 9.351], [2.189, 2.849, 11.016], [1.067, 0.572, 18.397], [8.222, 9.88, 10.059], [10.22, 1.857, 16.236], [6.214, 4.489, 9.901], [5.692, 9.398, 10.576], [5.848, 6.997, 9.048], [1.526, 3.075, 7.152], [8.261, 9.441, 5.421], [9.855, 1.266, 13.368], [1.726, 1.472, 7.087], [9.897, 6.694, 11.818], [0.883, 6.878, 11.198], [8.939, 3.014, 6.067], [4.393, 4.19, 7.094], [9.164, 0.213, 7.544], [5.529, 4.785, 6.036], [3.975, 0.909, 10.459], [5.599, 0.946, 6.25], [9.341, 0.075, 5.926], [0.545, 2.341, 13.818], [7.541, 5.536, 7.605], [2.897, 3.779, 6.488], [7.906, 2.99, 11.33], [0.413, 10.182, 5.664], [8.28, 0.438, 8.864], [1.778, 7.206, 12.517], [4.138, 5.215, 8.327], [7.196, 8.347, 6.053], [1.516, 5.524, 10.534], [7.625, 8.208, 11.852], [1.457, 0.303, 10.21], [9.308, 2.457, 10.743], [1.682, 9.32, 9.529], [5.908, 3.666, 12.523], [1.435, 9.415, 7.904], [3.192, 10.084, 6.016], [8.231, 4.339, 5.364], [5.51, 1.074, 14.887], [5.116, 2.912, 7.79], [6.744, 0.899, 8.579], [8.427, 6.782, 9.751], [7.1, 5.345, 6.046], [7.702, 2.66, 7.091], [7.386, 6.855, 8.549], [3.186, 8.902, 9.995], [7.171, 6.848, 5.365], [1.3, 3.949, 10.208], [5.05, 5.651, 9.638], [2.504, 1.238, 11.085], [4.141, 4.966, 16.954], [4.406, 9.963, 9.834], [8.367, 6.866, 11.369], [7.131, 9.628, 11.262], [1.708, 10.411, 6.648], [7.702, 8.119, 7.583], [9.097, 1.572, 5.275], [6.968, 4.74, 15.496], [5.791, 5.554, 14.677], [4.488, 10.1, 8.245], [6.295, 1.896, 7.388], [0.796, 8.107, 10.142], [2.548, 0.882, 12.656], [5.653, 8.899, 6.071], [4.717, 10.113, 6.636], [10.487, 3.394, 6.578], [4.42, 5.748, 11.144], [1.676, 6.57, 14.005], [8.408, 7.744, 14.248], [4.447, 5.289, 24.601], [7.385, 7.467, 18.899], [2.63, 4.012, 17.747], [5.886, 8.792, 23.075], [7.375, 0.224, 20.445], [9.055, -0.272, 19.366], [9.865, 1.364, 11.771], [1.064, 7.596, 17.213], [5.663, 7.177, 20.104], [7.98, 1.904, 17.418], [0.227, 9.554, 16.537], [0.824, 8.772, 21.012], [2.005, 5.291, 24.55], [0.635, 1.791, 23.069], [9.698, 8.791, 24.601], [4.771, 0.042, 22.783], [2.509, 0.581, 15.718], [5.937, 1.641, 16.882], [1.759, 3.465, 15.882], [10.02, 7.041, 22.787], [4.434, 6.822, 16.314], [4.772, 7.04, 22.788], [1.926, 8.7, 18.752], [10.021, 3.542, 22.785], [1.561, -0.012, 20.304], [2.005, 1.792, 24.543], [4.958, -0.313, 16.956], [8.552, 3.54, 24.178], [5.889, 1.791, 23.08], [7.091, 3.597, 20.323], [9.698, 5.291, 24.601], [8.638, 6.088, 18.16], [3.395, 0.32, 19.632], [4.771, 3.54, 22.787], [2.047, 0.039, 22.588], [6.152, 8.95, 20.887], [0.636, 5.292, 23.075], [2.005, 8.795, 24.548], [3.299, 3.539, 24.176], [7.256, 1.794, 24.557], [7.299, 3.537, 22.594], [7.51, 5.602, 11.915], [4.411, 2.078, 19.548], [-0.161, 3.418, 20.263], [7.299, 0.046, 22.594], [8.043, 9.912, 16.588], [7.298, 7.041, 22.593], [4.446, 8.79, 24.599], [3.299, 0.039, 24.173], [0.728, 5.168, 20.929], [5.886, 5.29, 23.077], [1.986, 5.972, 18.066], [3.3, 7.039, 24.177], [7.256, 8.794, 24.548], [8.692, 4.648, 19.629], [2.049, 3.543, 22.589], [0.615, 3.237, 18.561], [8.55, 7.04, 24.177], [9.7, 1.79, 24.598], [10.02, 0.04, 22.783], [6.055, 5.312, 20.821], [0.859, 5.161, 13.971], [4.447, 1.788, 24.602], [4.955, 7.584, 18.266], [6.038, 7.9, 15.932], [6.468, 8.918, 17.501], [7.256, 5.292, 24.55], [8.565, 2.124, 20.292], [0.718, 1.692, 20.937], [2.048, 7.041, 22.593], [0.636, 8.791, 23.073], [8.552, 0.04, 24.178], [4.465, 5.121, 13.166], [10.089, -0.242, 13.81], [3.634, 3.508, 13.743], [1.648, 6.926, 20.173], [7.001, 0.319, 12.339], [9.463, 7.395, 16.859], [3.247, 6.349, 14.444], [8.438, 4.65, 14.724], [9.61, 0.932, 17.815], [6.036, 3.059, 18.727], [3.546, 6.968, 20.372], [7.229, 5.38, 16.953], [10.055, 4.937, 16.839], [5.979, 1.81, 20.964], [-0.06, 6.972, 19.14], [6.368, 0.31, 18.767], [6.609, 1.89, 13.57], [6.474, 3.193, 15.543], [8.559, 1.952, 14.057], [10.248, 3.739, 10.595], [2.939, 8.23, 16.503], [3.024, -0.319, 17.361], [2.542, 1.932, 14.341], [9.424, 8.81, 15.246], [3.222, 3.573, 19.611], [3.975, 2.043, 17.539], [10.304, 3.863, 15.275], [0.874, 7.46, 15.085]]}, "run_times": ["melt and quench of 2 cells with the learned potential PET-MAD, 64 runs (172 atoms): 4,223 to 6,069 s each on 4 vCPUs (AMD EPYC).", "r²SCAN relaxation, 127 runs (172 atoms): 439 to 5,403 s each on 16 vCPUs (AMD EPYC, Intel Xeon).", "HSE06 single point, 4 runs (172 atoms): 706 to 1,193 s each on 16 vCPUs (AMD EPYC, Intel Xeon)."]}